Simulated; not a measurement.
{"formula": "Y2MgAg", "space_group": "Fm-3m", "property": "relaxed structure and formation energy", "method": {"name": "r²SCAN", "program": "dft", "known_error": "On alloys and other crystals with few anions or none in our tests, it missed measured formation enthalpies by 0.05 eV per atom and volumes by 1.5% on average. Its competing phases and elements may have used any of our builds. Put on one zero, their energies agreed within 0.13 meV per atom in nine of ten, but about one magnetic run in fifty ended in another state."}, "notes": ["A learned potential took the relaxation's first steps, and DFT finished it. No distortion of lower symmetry was looked for, except any that an order of spins or orbitals brings, so the crystal may be unstable against one.", "The hull is built from a list of measured and predicted phases of these elements, in the same method. Most of those were relaxed by a learned potential and then loosely by DFT, which in a few left the potential's cell as it was.", "In our tests the cohesive energies of 22 transition metals missed by 0.4 eV per atom on average, and a compound carries its elements' errors in proportion.", "The states at the Fermi level are averaged over about 0.1 eV.", "The formation energy is relative to hcp Y (ferromagnetic in r²SCAN, unlike the real metal; the moments lower that metal by about 40 meV per Y atom), hcp Mg and fcc Ag."], "values": {"formation_energy_eV_per_atom": -0.156, "energy_above_hull_meV_per_atom": 62, "cohesive_energy_eV_per_atom": 3.36, "band_gap_eV": 0.0, "states_at_fermi_level_per_eV_per_atom": 0.93, "unenhanced_sommerfeld_coefficient_mJ_per_K2_per_mol_of_atoms": 2.18, "density_g_per_cm3": 5.02, "volume_Å3_per_atom": 25.64, "magnetic_order": "none", "dimensions_of_bonding": 3, "is_polar": false, "nearest_neighbours_Å": {"Y–Ag": 3.22, "Y–Mg": 3.22}, "neighbours": {"Y": "4 Ag at 3.22 Å, 4 Mg at 3.22 Å and 6 Y at 3.72 Å", "Mg": "8 Y at 3.22 Å and 6 Ag at 3.72 Å", "Ag": "8 Y at 3.22 Å and 6 Mg at 3.72 Å"}, "lowest_mixture_of_other_formulas": [{"formula": "YAg", "space_group": "Pm-3m", "share_of_atoms": 0.5, "formation_energy_eV_per_atom": -0.323, "structure_is_from": "the Materials Project"}, {"formula": "YMg", "space_group": "Pm-3m", "share_of_atoms": 0.5, "formation_energy_eV_per_atom": -0.112, "structure_is_from": "the Materials Project"}], "energy_above_that_mixture_meV_per_atom": 62}, "structure": {"cell": {"a": 7.431}, "sites": [["Y", "8c", 0.25, 0.25, 0.25], ["Mg", "4a", 0, 0, 0], ["Ag", "4b", 0.5, 0.5, 0.5]], "relaxed_in": "r²SCAN", "before_relaxation": {"source": "a calculated one from the Alexandria database", "space_group": "Fm-3m", "cell": {"a": 7.44}, "sites": [["Y", "8c", 0.25, 0.25, 0.25], ["Mg", "4a", 0, 0, 0], ["Ag", "4b", 0.5, 0.5, 0.5]]}}, "notes_on_the_results": {"notes": ["Another structure of this formula, one from Alexandria in space group P4/mmm, lies 48 meV per atom below the crystal. That structure has a formation energy of −0.204 eV per atom and 25.6 Å³ per atom, and is listed with 4 atoms in its primitive cell. On its own mesh of k-points, that structure's gap is zero in r²SCAN.", "No lower state came from starting with parallel or opposed spins."]}, "run_times": {"relaxation_and_ground_state": ["The learned potential PET-MAD, first guess at the structure, which DFT may not use (4 atoms): 12 s on 4 vCPUs (AMD EPYC).", "r²SCAN single point, 12 runs: from 3 s (4 atoms, 8×8×8 k-mesh, light settings) to 29 s (8 atoms, 256 k-points, spin-polarised, light settings) on 4 vCPUs (Intel Xeon), summing to 2.0 min.", "r²SCAN relaxation, 2 runs (4 atoms, 4 steps): 8 s (7×7×7 k-mesh) and 22 s (13×13×13 k-mesh) on 4 vCPUs (Intel Xeon).", "r²SCAN single point with band energies (4 atoms, 432 k-points, bands at 83 k-points): 7 s on 4 vCPUs (Intel Xeon).", "Together these used 11 vCPU-minutes."]}}